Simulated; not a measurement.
{"formula": "ZrMo2O8", "space_group": "C2/m", "property": "point defect", "of": {"defect": "Zr vacancy"}, "method": {"name": "HSE06 supercell at one k-point, with the atoms relaxed from where r²SCAN+rVV10 left them after a search in PBEsol, and corrected for its size", "program": "VASP 6.6.1, with our DFT code for the band gap and the permittivities, and pydefect 0.10.1 for the correction", "known_error": "This sort of defect wasn't checked systematically, but donors' levels deeper than 0.1 eV were 0.3 eV from measured ones on average, and anion vacancies' 0.5 eV; those tests had no relaxation in the hybrid."}, "notes": ["Charges from +4 to −4 were calculated, in a supercell of 66 atoms whose images lie 9.7 Å apart. There, at one mean-value k-point, away from Γ, VASP relaxed 64 defect structures with PBEsol, and then, with r²SCAN+rVV10, the best at each charge that the defect held. A relaxation stops, often at its first step in the second functional, once it is predicted to gain under 4 meV more in the first or 8 meV in the second, and that gain is counted. One that runs out of steps may have up to 50 meV left. The size correction (after Kumagai and Oba) uses a static permittivity of 10 to 24 by axis.", "Only the nearest neighbours are listed, so longer bonds may be left out.", "The remaining notes are on the crystal's structure and ground state.", "In a wide-gap oxide of Ti, V, Nb, Ta, Mo or W, the gap in r²SCAN+rVV10 is typically 0 to 15% below the measured edge of absorption, by our tests."], "caution": "Some of these results are doubtful; see the notes after them.", "values": {"stable_charges": null, "transition_levels": null}, "structure": {"cell": {"a": 9.713, "b": 6.024, "c": 5.383, "beta": 94.35}, "sites": [["Zr", "2a", 0, 0, 0], ["Mo", "4i", 0.3452, 0, 0.3172], ["O", "4i", 0.1612, 0, 0.284], ["O", "4i", 0.3882, 0, 0.6325], ["O", "8j", 0.107, 0.2446, 0.8243]], "relaxed_in": "r²SCAN+rVV10", "starting_structure": "a calculated one from the Materials Project"}, "ground_state": {"method": "r²SCAN+rVV10", "program": "our DFT code", "energy_above_hull_meV_per_atom": 26, "magnetic_order": "none"}, "notes_on_the_results": {"notes": ["The defect's levels aren't settled, since at a charge of +4 the whole cell rearranged. Started from the same rearrangement, the perfect supercell gains nothing that matters in PBEsol, so the rearrangement is the defect's own, and reaches too far for this cell. The study goes on without counting those runs of the defect, so none of the numbers below is settled.", "VASP then relaxed the perfect cell and ten of the defect's structures in HSE06, on the same lattice but without dispersion forces. The perfect cell's atoms moved by up to 0.05 Å, which gained 0.38 eV, and the defect's structures were given the same moves beforehand. The valence-band top is the perfect cell's highest level, moved by r²SCAN's step from its k-point to the true top. The gap of 4.43 eV is HSE06's by our DFT code on r²SCAN's structure, plus the 0.14 eV by which relaxing widened it at the cell's k-point.", "As the Fermi level rises through the gap, the defect's charge goes from +4 to +1, then −1, then −4. (+4/+1) lies 1.23 eV above the valence-band top and 3.19 eV below the conduction-band bottom. It takes more than one electron at once (negative U), and there the charge +3 lies 0.58 eV higher and +2 lies 0.10 eV higher. (+1/−1) lies 1.79 eV above the valence-band top and 2.64 eV below the conduction-band bottom. It takes more than one electron at once (negative U), and there the charge 0 lies 0.69 eV higher. (−1/−4) lies 2.64 eV above the valence-band top and 1.79 eV below the conduction-band bottom. It takes more than one electron at once (negative U), and there the charge −2 lies 1.07 eV higher and −3 lies 1.16 eV higher.", "Counting from the valence-band top, the study from r²SCAN+rVV10's energies, in HSE06's gap of 4.29 eV on r²SCAN's structure, has (+4/+2) at 1.03 eV; (+2/+1) at 1.11 eV; (+1/−1) at 1.65 eV; (−1/−4) at 2.52 eV.", "At a charge of −4, its 6 nearest O (at first 2.07 Å away) move about 0.2 Å outwards. At a charge of −1, with one unpaired electron and 94% of the atoms' spin on two O, one O atom nearby moves 2.8 Å, into the empty site, and then has 1 O at 1.31 Å, while one other O atom moves 2.6 Å towards the site. At a charge of +1, with one unpaired electron and 95% of the atoms' spin on three O, one O atom nearby moves 2.3 Å towards the site, and then has 1 Mo at 1.65 Å, while one other O atom moves 2.2 Å, and 3 atoms have between them formed 2 O–O bonds of 1.34 Å. At a charge of +4, one O atom nearby moves 2.4 Å, and then has 2 O at 1.41 Å, while one other O atom moves 2.4 Å, and 6 atoms have between them formed 4 O–O bonds of 1.41 Å.", "The defect's own relaxation in HSE06 gained 0.34 eV at +4, 0.33 eV at +3, 0.29 eV at +2, 0.13 eV at +1, 0.16 eV at 0, 0.12 eV at −1, 0.04 eV at −2, 0.12 eV at −3 and 0.04 eV at −4.", "At a charge of +2 the defect can capture an electron from the conduction-band bottom, which frees 3.29 eV. Its luminescence isn't settled, since its levels aren't, so these numbers are only for information. The atoms then move, by 5.5 amu^½ Å in mass-weighted distance, and give 1.50 eV to phonons, so the emission peaks at 1.79 eV. Of that relaxation, 0.23 eV is the correction for the cell's size, mostly for the ions' polarisation beyond it. The motion and its forces are only those within the cell. By the forces that set off that motion, the phonons' mean energy is 96 meV, and so the Huang–Rhys factor is 16. That makes the band 0.90 eV wide at half its height in the cold, and 0.92 eV at 300 K. The two states' parabolas cross 0.53 eV up, which is the classical barrier to capture without light. Any error in HSE06's gap passes into these energies. This capture is at the level (+2/+1), 1.14 eV above the valence-band top and 3.29 eV below the conduction-band bottom. That isn't among the levels above, since the state at a charge of +2 misses being stable by 0.10 eV where it comes nearest. In that state, one O atom nearby moves 2.3 Å, into the empty site, and then has 2 O at 1.25 Å, while one other O atom moves 2.3 Å towards the site.", "At a charge of +4, +2 and 0 at least one starting structure didn't settle, or rearranged the whole cell, and is left out. At a charge of −2 or above, the vacancy's holes can bond the anions around it in many ways. So further starting structures brought those anions together, or moved one towards the empty site. The most promising new structures, if any, were also relaxed in r²SCAN+rVV10, and count where it finds them clearly lower. A still lower one isn't ruled out.", "These further numbers aren't settled. Another state at a charge of +4 isn't counted, since the whole cell rearranged before the hybrid's own relaxation. If it is counted, then by HSE06's own states, at +4, +3, +2, +1, 0, −1, −2, −3 and −4, (+4/+1) lies 1.38 eV above the valence-band top.", "The remaining notes are on the crystal's structure and ground state.", "The crystal's relaxation moved far from the starting structure.", "The crystal lies 26 meV per atom above another structure of this formula, a measured one (COD 1540280) in space group C2/c."]}, "run_times": {"this_property": ["Our DFT code, r²SCAN single point, 2 runs (11 atoms): 8 s (72 k-points) and 14 s (240 k-points) on 4 vCPUs (AMD EPYC).", "Our DFT code, r²SCAN single point with band energies (11 atoms, 72 k-points, bands at 123 k-points): 7 s on 16 vCPUs (AMD EPYC).", "Our DFT code, r²SCAN single point with band energies, 2 runs (11 atoms): 8 s (135 k-points, bands at 4 k-points) and 9 s (72 k-points, bands at 19 k-points) on 4 vCPUs (AMD EPYC).", "Our DFT code, HSE06 single point with band energies (11 atoms, 36 k-points, bands at 5 k-points): 49 s on 16 vCPUs (AMD EPYC).", "Our DFT code, r²SCAN DFPT Γ-point phonons, permittivity and Born charges with their ground state (11 atoms, 72 k-points, further k-points of its own for the field's response): 19 s on 16 vCPUs (AMD EPYC).", "pydefect, finite-size charge corrections, 77 runs: 2 to 5 s each on 4 vCPUs, summing to 3.1 min.", "Its runs, timed or not, include those on the perfect crystal, and the semilocal search for the defect's structures."]}}